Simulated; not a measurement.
{"formula": "La3LuSe6", "space_group": "Pnnm", "property": "relaxed structure and ground state", "method": {"name": "revPBE+D3", "program": "dft", "in_general": "The crystal is relaxed with density functional theory in a plane-wave PAW code, using revPBE+D3, with spin. That is revPBE, a GGA functional, with the D3(BJ) correction for dispersion forces. DFT starts from a learned potential's guess (PET-MAD or PET-OMat) where that lies near the starting structure, and from the starting structure too where the guess goes far. A few collinear magnetic orders are tried wherever a moment survives, and the relaxation keeps the starting symmetry unless such an order lowers it. All this is at 0 K, for perfectly ordered crystals, without zero-point energy, spin–orbit coupling or a Hubbard U."}, "structure": {"cell": {"a": 14.524, "b": 17.448, "c": 4.124}, "sites": [["La", "4g", 0.2482, 0.0983, 0], ["La", "4g", 0.3222, 0.8477, 0], ["La", "4g", 0.4478, 0.2831, 0], ["Lu", "2a", 0, 0, 0], ["Lu", "2c", 0, 0.5, 0], ["Se", "4g", 0.1013, 0.2437, 0], ["Se", "4g", 0.129, 0.8921, 0], ["Se", "4g", 0.1875, 0.7098, 0], ["Se", "4g", 0.188, 0.476, 0], ["Se", "4g", 0.4089, 0.5782, 0], ["Se", "4g", 0.474, 0.1058, 0]], "relaxed_in": "revPBE+D3", "starting_structure": "a measured one from the Crystallography Open Database", "before_relaxation": {"space_group": "Pnnm", "cell": {"a": 14.62, "b": 17.574, "c": 4.154}, "sites": [["La", "4g", 0.2483, 0.0998, 0], ["La", "4g", 0.3191, 0.8488, 0], ["La", "4g", 0.4509, 0.2814, 0], ["Lu", "2a", 0, 0, 0], ["Lu", "2c", 0, 0.5, 0], ["Se", "4g", 0.105, 0.2457, 0], ["Se", "4g", 0.1255, 0.8902, 0], ["Se", "4g", 0.1866, 0.7102, 0], ["Se", "4g", 0.1875, 0.4764, 0], ["Se", "4g", 0.4091, 0.5785, 0], ["Se", "4g", 0.4767, 0.1051, 0]]}}, "values": {"volume_Å3_per_atom": 26.13, "density_g_per_cm3": 6.77, "formation_energy_eV_per_atom": -2.047, "band_gap_eV": 0.33, "least_direct_gap_eV": 0.33, "magnetic_order": "none"}, "measured": ["Measured at 193 K: a = 14.620 Å, b = 17.574 Å and c = 4.154 Å (Jin et al., Inorganic Chemistry, 2007; COD 4338937). The relaxed volume is 2.1% smaller. In the measured cell, the relaxed fractional coordinates put every atom within 0.07 Å of its measured place."], "notes_on_the_results": {"notes": ["Relaxed La₃LuSe₆: space group Pnnm, 40 atoms in the primitive cell, 26.13 Å³ per atom, 6.77 g/cm³", "Neighbours: La1 has 8 Se at 2.98 to 3.31 Å [1 more Se at 3.99 Å]. La2 has 7 Se at 2.91 to 3.10 Å. La3 has 8 Se at 3.02 to 3.19 Å. Lu1 has 6 Se (2 at 2.66 and 4 at 2.80 Å) [LuSe₆ octahedron, angles 85 to 95°]. Lu2 has 6 Se (2 at 2.76 and 4 at 2.79 Å) [LuSe₆ octahedron, angles 85 to 95°]. Se1 and Se3 have 5 La at 2.96 to 3.31 Å. Se2 has 1 Lu at 2.66 Å and 3 La (1 at 2.91 and 2 at 3.02 Å). Se4 has 1 Lu at 2.76 Å and 4 La (2 at 3.05 and 2 at 3.11 Å). Se5 and Se6 have 2 Lu at 2.79 to 2.80 Å and 3 La at 3.07 to 3.28 Å. The shortest La–Lu distance is 3.99 Å.", "Formation energy: −2.047 eV per atom, from double hcp La (space group P6_3/mmc), hcp Lu (space group P6_3/mmc) and trigonal Se (space group P3_121).", "Magnetism: no moments survive from a start with parallel spins.", "Band gap (revPBE+D3): 0.33 eV, direct, at Γ."]}, "run_times": {"this_calculation": ["The learned potential PET-MAD, first guess at the structure, which DFT may not use (40 atoms): 10 s on 4 vCPUs (AMD EPYC).", "revPBE+D3 single point, 3 runs (40 atoms): from 31 s (12 k-points, light settings) to 62 s (12 k-points, spin-polarised, light settings) on 4 vCPUs (AMD EPYC), summing to 2.5 min.", "revPBE+D3 single point, 2 runs (40 atoms): 22 s (60 k-points) and 24 s (48 k-points) on 16 vCPUs (AMD EPYC).", "revPBE+D3 relaxation (40 atoms, 16 k-points, 6 steps): 73 s on 16 vCPUs (Intel Xeon).", "revPBE+D3 single point with band energies, 2 runs (40 atoms, 24 k-points): 18 s (bands at 5 k-points) and 54 s (bands at 68 k-points) on 16 vCPUs (AMD EPYC).", "s-dftd3, D3 dispersion energies at several volumes (40 atoms): 1 s on 4 vCPUs (AMD EPYC).", "Together these used 62 vCPU-minutes."]}}